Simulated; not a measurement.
{"formula": "Ta4NbRu5", "space_group": "P4/mmm", "property": "magnetic ground state among collinear orders", "method": {"name": "r²SCAN", "program": "dft", "known_error": "On metals with no moment on V to Ni or in an f shell in our tests, it told rightly whether a magnet has a net moment or is an antiferromagnet in 4 of 7, gave moments to 7 of 18 that have no magnetic order, and made weak magnets' moments several times too large. Its competing phases and elements may have used any of our builds. Put on one zero, their energies agreed within 0.13 meV per atom in nine of ten, but about one magnetic run in fifty ended in another state."}, "notes": ["The moments are spins alone, and a site's is that within a sphere whose radius is about 0.4 of its atom's shortest bond.", "A label such as Ru1 counts that element's sites, in the structure's order.", "The values with spin–orbit coupling rest on a further run, with no atom moved and the spins started along c. All the others leave it out.", "The polarisation is averaged over about 0.1 eV."], "caution": "Some of these results are doubtful; see the notes after them.", "structure": {"cell": {"a": 3.05, "c": 17.002}, "sites": [["Ta", "2g", 0, 0, 0.2011], ["Ta", "2g", 0, 0, 0.4003], ["Nb", "1a", 0, 0, 0], ["Ru", "1d", 0.5, 0.5, 0.5], ["Ru", "2h", 0.5, 0.5, 0.1112], ["Ru", "2h", 0.5, 0.5, 0.2977]], "relaxed_in": "r²SCAN", "starting_structure": "a calculated one from the Alexandria database"}, "values": {"magnetic_order": "ferromagnetic", "kind_of_order_is_decided_in_this_method": false, "net_moment_μB_per_formula_unit": 0.25, "magnetisation_T": 0.019, "site_moments_μB": {"Ru1": 0.18, "Ru2": -0.07, "Ru3": 0.07}, "spin_polarisation_at_fermi_level_percent": 4, "with_spin_orbit": {"sizes_of_spin_moments_μB": {"Ru": {"from": 0.09, "to": 0.26}}, "net_spin_moment_μB_per_formula_unit": 0.4}, "without_it_on_the_same_k_points": {"sizes_of_spin_moments_μB": {"Ru": {"from": 0.09, "to": 0.27}}, "net_spin_moment_μB_per_formula_unit": 0.42}, "list_of_orders": [{"order": "parallel spins", "energy_meV_per_magnetic_atom": 0}, {"order": "no moments", "energy_meV_per_magnetic_atom": 5.0}]}, "ground_state": {"method": "r²SCAN", "program": "dft", "energy_above_hull_meV_per_atom": 60}, "notes_on_the_results": {"notes": ["By their coarse meshes of k-points, the list's energies can be several meV off.", "The magnetic order is undecided, since the lowest states are too close to rank with confidence. The values are for one of them. DFT often gives a metal weak moments that the real one lacks, so this one's may not be real.", "This is the lowest state found from eight collinear starts. The list's distances and energies, per magnetic atom, are from rougher runs with fewer k-points, on the structure relaxed from parallel spins. With the two compared states relaxed and with the full k-points, the best other state lies 2.9 meV per magnetic atom higher. The atoms that count as magnetic here are 1/5 of the Ru.", "Its states at the Fermi level have no value with spin–orbit coupling, since the ground state and the further runs with it and without it don't all have the same net moment, which may or may not be the coupling's doing."]}}